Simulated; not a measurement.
{"formula": "SrPd3Sn2", "space_group": "P6/mmm", "property": "plasma frequency and Fermi velocity", "method": {"name": "r²SCAN", "program": "The DFT code and BoltzTraP2 26.3.1", "known_error": "In our tests on 28 metals, its plasma frequencies missed the measured ones by 13% in the median and were mostly too high, most of all in the magnets Fe and FeSn, at 1.7 and 2.6 times the measured."}, "notes": ["BoltzTraP2 interpolated the bands from 144 irreducible k-points. The sums over the Fermi surface are at 300 K, without spin–orbit coupling. The plasma frequency is Drude's, unscreened. All electrons are taken to have one mean free path λ, which isn't calculated. Correlations that make electrons heavier are left out."], "values": {"plasma_frequency_eV": 4.64, "rms_fermi_velocity_1e5_m_per_s": 6.03, "resistivity_times_mean_free_path_1e-16_ohm_m2": 15.7, "lowest_plasma_frequency_eV": 3.59, "highest_plasma_frequency_eV": 6.23, "resistivity_times_mean_free_path_along_best_axis_1e-16_ohm_m2": 10.2, "resistivity_times_mean_free_path_along_worst_axis_1e-16_ohm_m2": 21.6}, "structure": {"cell": {"a": 5.984, "c": 4.169}, "sites": [["Sr", "1a", 0, 0, 0], ["Pd", "3g", 0.5, 0, 0.5], ["Sn", "2c", "1/3", "2/3", 0]], "relaxed_in": "r²SCAN", "starting_structure": "a calculated one from the Alexandria database"}, "ground_state": {"method": "r²SCAN", "program": "dft", "energy_above_hull_meV_per_atom": 41, "magnetic_order": "none"}, "notes_on_the_results": {"notes": ["The plasma frequency is 3.59 eV in the ab plane and 6.23 along c, with a root mean square of 4.64. On their own k-mesh, these sums have 0.49 states per eV and atom at the Fermi level.", "The resistivity times λ is 21.6 × 10⁻¹⁶ Ω m² in the ab plane and 10.2 along c, with a harmonic mean of 15.7."]}, "run_times": {"this_property": ["r²SCAN single point with band energies, 2 runs (6 atoms, 490 k-points): 13 s (bands at 60 k-points) and 15 s (bands at 144 k-points) on 4 vCPUs (AMD EPYC).", "r²SCAN single point with band energies (6 atoms, 490 k-points, bands at 320 k-points): 13 s on 16 vCPUs (AMD EPYC).", "BoltzTraP2, band interpolation and Boltzmann transport, 2 runs (6 atoms, 4 bands): 8 s (144 irreducible k-points) and 9 s (60 irreducible k-points) on 4 vCPUs (Intel Xeon).", "Together these used 6.5 vCPU-minutes."]}}